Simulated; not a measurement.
{"formula": "ScVO3", "space_group": "R-3", "property": "magnetic ordering temperature, exchange couplings and magnons", "method": {"name": "r²SCAN+U (U = 1 eV on V) fit to collinear orders' energies, with a classical Monte Carlo", "program": "The DFT code and UppASD 6.0.2", "known_error": "On oxides and fluorides with a U it was mostly too low, and came within a quarter of the measured ordering temperature for 7 of 9 in our first test but only 1 of 11 in a second, where it gave 0.1 to 2 times the measured one, and it was far too high for a ferromagnetic iodide."}, "notes": ["These values belong to the calculated collinear order, which may well not be the real one, and another order would have others.", "The couplings are from the energies of collinear orders, with the relaxed crystal held. 13 runs were made, in cells of up to 20 atoms. The k-meshes have 48 to 98 points.", "The model leaves out anisotropy, which can hold a collinear order against a small gain.", "The Curie–Weiss temperature is much rougher than an ordering temperature, and can have the wrong sign where couplings compete.", "A coupling's neighbours are the number of such pairs that an atom of its first site has, on average.", "With the same couplings, quantum spins S would have mean-field and Curie–Weiss temperatures (S + 1)/S times as large as these classical ones.", "With a U the couplings and magnons may still be too strong. Classical spins order too low, which can hide that in the temperature.", "The remaining notes are on the crystal's structure and ground state.", "In our tests on oxides, the gap in r²SCAN with a U missed measured ones by 0.5 eV on average, and was about as often too wide as too narrow.", "r²SCAN+U can choose the wrong magnetic order, or give one to a crystal that really has none."], "caution": "The crystal's structure or ground state is in some doubt; see the notes after the results.", "values": {"curie_temperature_K": null, "mean_field_temperature_K": null, "curie_weiss_temperature_K": 55, "model_keeps_the_order": false, "magnon_bandwidth_meV": null, "mean_spins_with_what_they_induce_μB": {"V": 2.0}, "chief_couplings": [{"pair": "V–V", "distance_Å": 3.03, "neighbours": 3, "J_meV": 6.86}, {"pair": "V–V", "distance_Å": 5.2, "neighbours": 6, "J_meV": -1.0}, {"pair": "V–V", "distance_Å": 5.93, "neighbours": 3, "J_meV": -0.13}]}, "structure": {"cell": {"a": 5.197, "c": 14.026}, "sites": [["Sc", "6c", 0, 0, 0.1405], ["V", "6c", 0, 0, 0.3491], ["O", "18f", 0.0092, 0.3042, 0.2522]], "relaxed_in": "r²SCAN+U (U = 1 eV on V)", "starting_structure": "a calculated one from the Alexandria database"}, "ground_state": {"method": "r²SCAN+U", "program": "dft", "energy_above_hull_meV_per_atom": 46, "magnetic_order": "ferromagnetic", "kind_of_order_is_decided_in_this_method": false}, "notes_on_the_results": {"notes": ["They are fitted to E = −Σ J e·e over pairs of unit vectors, so a positive J favours parallel spins. There are 6 couplings, out to 6.0 Å, which take in those of longer bonds. Of the couplings, 3 are too small to tell from none, and taken as none. The fit misses the energies by 0.16 meV per spin, where those energies span 21 meV per spin.", "All of one atom's couplings add up to: V +14.2 meV.", "Cooled in UppASD, the model ends in another collinear order, 0.38 meV per spin below this order. That gain is 5.2% of the cooled state's energy. In that state the V–V pairs at 5.93 Å that are parallel in this order have a mean cosine of −1.00.", "In a classical Monte Carlo (UppASD) the cooled state orders at 17 K, against 58 K in mean field. Since that state isn't the collinear order that was calculated, neither of its temperatures is given as a value.", "The remaining notes are on the crystal's structure and ground state.", "Another structure of this formula, one from the Materials Project in space group Pnma, lies 11 meV per atom below the crystal.", "The magnetic order is undecided, since the lowest states are too close to rank with confidence.", "The gap depends on the order: in r²SCAN+U and on the same k-points, another state, with opposed spins and no net moment, has a gap that is 0.26 eV wider."]}, "run_times": {"this_property": ["r²SCAN+U single point, 6 runs (spin-polarised): from 7 s (10 atoms, 98 k-points) to 19 s (20 atoms, 49 k-points) on 4 vCPUs (AMD EPYC), summing to 63 s.", "r²SCAN+U single point, 7 runs (20 atoms, 48 k-points, spin-polarised): 9 to 22 s each on 16 vCPUs (AMD EPYC), summing to 95 s.", "UppASD, classical Heisenberg Monte Carlo temperature scan with the model's ground state (2 spins and 12 couplings per cell, supercells of some thousands of spins): 38 s on 16 vCPUs (AMD EPYC).", "Together these used 40 vCPU-minutes."]}}